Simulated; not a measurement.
{"formula": "Ca2LaAg3", "space_group": "P4/mmm", "property": "electric field gradients and quadrupole couplings", "method": {"name": "r²SCAN", "program": "dft", "known_error": "In our tests on 74 crystals, 83 quadrupole couplings of various elements lay typically 10% from the measured ones, and within 25% four times in five, though small ones can be far off."}, "notes": ["The gradients are for atoms at rest. Vzz is the tensor's principal value of largest size. A coupling is the size of eQVzz/h, for the isotope's tabulated quadrupole moment Q (Stone, IAEA, INDC(NDS)-0833, 2021). A site's number counts its element's sites in the structure's order."], "caution": "Some of these results are doubtful; see the notes after them.", "values": {"sites": {"Ca": {"Vzz_1e21_V_per_m2": 0.22, "asymmetry": 0.0, "isotope": "43Ca", "quadrupole_coupling_size_MHz": 0.218, "highest_NQR_line_MHz": 0.047}, "La": {"Vzz_1e21_V_per_m2": -5.54, "asymmetry": 0.0, "Vzz_axis": "along c", "isotope": "139La", "quadrupole_coupling_size_MHz": 27.6, "highest_NQR_line_MHz": 5.92}, "Ag1": {"Vzz_1e21_V_per_m2": null}, "Ag2": {"Vzz_1e21_V_per_m2": null}}}, "structure": {"cell": {"a": 3.72, "c": 11.255}, "sites": [["Ca", "2g", 0, 0, 0.3371], ["La", "1a", 0, 0, 0], ["Ag", "1d", 0.5, 0.5, 0.5], ["Ag", "2h", 0.5, 0.5, 0.1733]], "relaxed_in": "r²SCAN", "starting_structure": "a calculated one from the Alexandria database"}, "ground_state": {"method": "r²SCAN", "program": "dft", "energy_above_hull_meV_per_atom": 28, "magnetic_order": "none"}, "notes_on_the_results": {"notes": ["In 10²¹ V/m², Vzz comes out as +0.18 (asymmetry 0.00) at Ag1 and −0.62 (asymmetry 0.00) at Ag2. That isn't given as a value, since it changes much with the k-points.", "At Ca, a coarser mesh of k-points may change the gradient by up to a quarter, or by 0.04 × 10²¹ V/m² where it is small."]}, "run_times": {"this_property": ["r²SCAN single point with electric field gradients (6 atoms, 2,420 k-points): 12 s on 16 vCPUs (AMD EPYC).", "r²SCAN single point with electric field gradients (6 atoms, 1,152 k-points): 18 s on 4 vCPUs (AMD EPYC).", "Together these used 4.4 vCPU-minutes."]}}